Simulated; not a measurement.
{"formula": "YSe3", "space_group": "C2", "property": "band gap", "method": {"name": "HSE06, without phonons or spin–orbit coupling, but for the values that name the coupling", "program": "dft", "known_error": "In our tests on 150 semiconductors to which it gave 1 to 4 eV, HSE06 missed the measured gap by 0.3 eV on average, and was up to about 1 eV too narrow in ionic ones."}, "notes": ["HSE06's band edges were sought on its k-mesh, at points where the ground state's bands lie at or near their edges, and where its own levels pointed to a narrower gap. So a place that symmetry doesn't fix is usually taken from those bands, and is only rough.", "Coordinates of k are in the reciprocal axes of the conventional cell."], "caution": "The crystal's structure or ground state is in some doubt; see the notes after the results.", "values": {"band_gap_eV": 1.49, "gap_type": "indirect", "valence_top_at": "near k = (0.2, 0.33, −0.24)", "conduction_bottom_at": "zone-boundary point k = (0, 0, 0.5)", "least_direct_gap_eV": 1.84, "least_direct_gap_at": "near k = (0.5, 0, 0.3)", "band_gap_with_spin_orbit_eV": 1.46}, "structure": {"cell": {"a": 18.651, "b": 5.58, "c": 4.197, "beta": 91.63}, "sites": [["Y", "4c", 0.1814, 0, 0.2819], ["Se", "4c", 0.061, 0.7503, 0.6204], ["Se", "4c", 0.0818, 0.1471, 0.7702], ["Se", "4c", 0.213, 0.5016, 0.2161]], "relaxed_in": "r²SCAN+rVV10", "starting_structure": "a calculated one from the Alexandria database"}, "ground_state": {"method": "r²SCAN+rVV10", "program": "dft", "energy_above_hull_meV_per_atom": 67, "band_gap_eV": 0.96, "magnetic_order": "none"}, "notes_on_the_results": {"notes": ["The gap with spin–orbit coupling is HSE06's, less the 0.03 eV that the coupling takes from the gap in r²SCAN on this structure.", "The remaining notes are on the crystal's structure and ground state.", "Another structure of this formula, one built by analogy with a form of YTe₃, in space group Cmcm, lies 50 meV per atom below the crystal."]}, "run_times": {"this_property": ["HSE06 single point with band energies (8 atoms, 75 k-points, bands at 9 k-points): 35 s on 16 vCPUs (AMD EPYC).", "r²SCAN single point, 2 runs (8 atoms): 7 s (40 k-points) and 18 s (192 k-points) on 4 vCPUs (AMD EPYC).", "r²SCAN single point with band energies (8 atoms, 120 k-points, bands at 178 k-points): 15 s on 16 vCPUs (AMD EPYC).", "r²SCAN single point with band energies, 2 runs (8 atoms, 120 k-points): 18 s (bands at 25 k-points) and 21 s (bands at 40 k-points) on 4 vCPUs (AMD EPYC).", "r²SCAN+SOC single point with band energies (8 atoms, 75 k-points, with a search for the band edges over many further k-points): 35 s on 16 vCPUs (AMD EPYC).", "Together these used 27 vCPU-minutes.", "Of these, the runs added for a study of the band edges with spin–orbit coupling (methods run: r²SCAN, r²SCAN+SOC) used 18 vCPU-minutes.", "A calculation may also rest on runs that weren't added for it."]}}